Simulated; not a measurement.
{"material": "amorphous Ga₀.₆Zr₀.₄O₁.₇ on GaN", "family": "amorphous insulators on GaN and silicon carbide", "design": {"channel": "GaN", "host": "Ga", "guest": "Zr", "share": 0.4, "nitrogen": 0}, "what": "one periodic stack of amorphous Ga₀.₆Zr₀.₄O₁.₇ and GaN(0001), with two interfaces", "formula": "Ga146Zr17H18N120O82", "method": "Quenched from the melt with the learned potential PET-MAD, and partly relaxed in r²SCAN with the channel's inner planes held. The barriers use this stack's line-up, HSE06 edges for the channel, and dielectric-dependent PBE0 edges for the vibrating glass. The channel is two mirrored halves, whose backs are capped with hydrogen and face each other across a gap.", "check_against_measurements": {"summary": "Barriers for holes were compared with 18 photoemission values from three groups, mostly of simple oxides on GaN. A change of insulator within one group's values was 0.63 eV off, against 1.03 eV for predicting no change, but among the metal oxides alone it was hardly better than predicting no change. Barriers for electrons failed the same check (1.6 eV off, no better than no change), and oxynitrides, the interface's own dipole and the other properties are unchecked.", "properties": {"barrier for holes": {"bar": "missed, with an error in a change of 0.63 eV, where 0.5 was allowed and predicting no change gives 1.03", "least_change_taken_as_resolved": "0.65 eV"}}, "failed": {"barrier for electrons": "an error in a change of 1.63 eV, against a bar of 0.50 and 1.60 for predicting no change"}}, "known_limit": "Against 12 measured cases on GaN and SiC, ten of this method's conduction edges were within about 0.8 eV, as often high as low. MgO's was about 3 eV too low, and that of an oxide of Al and Ti 1.5 eV too high. So a change in the barrier for electrons between insulators was no better than predicting none.", "caveats": ["By our own rule, a cell is partly crystallised if its cations' strongest Bragg peak is over half a perfect crystal's. Glassy ones have 0.15 to 0.4 of it, and some lie between.", "The hybrid's gaps of these glasses can miss those of real films by about 2 eV either way. Silica's is 9.9 eV against a measured 8.9 (Afanas'ev and Stesmans, 2000), and MgO's barriers on GaN are 2.3 eV for holes and 0.1 for electrons, against a measured 1.2 and 2.8 (Supardan and colleagues, 2019)."], "against_photoemission": "This very pair wasn't compared. In the check's Ga₂O₃ on GaN, the insulator's conduction edge over the channel's valence edge is 0.38 eV below one group's measured value, and the barrier for holes is within 0.1 eV of one group's measured value. This design may miss by another amount.", "quench_ps": 13.8, "partly_crystallised": false, "strongest_bragg_peak_of_the_cations": 0.211, "barriers_ev": {"electrons": 0.837, "holes": 1.297}, "r2scan_gap_at_one_k_point_ev": 2.413, "largest_force_left_ev_angstrom": 0.074, "structure_from_learned_potential": {"lattice_angstrom": [[9.567, 5.524, 0.0], [-9.567, 5.524, 0.0], [0.0, 0.0, 46.581]], "sites_fractional": [["Ga", 0.0002, 0.4986, 0.6052], ["Ga", 0.1687, 0.8335, 0.6028], ["Ga", 0.002, 1.0, 0.5991], ["Ga", 0.1713, 0.3336, 0.6022], ["Ga", 0.3323, 0.665, 0.6047], ["Ga", 0.3349, 0.1682, 0.5979], ["Ga", 0.5027, 0.5025, 0.6014], ["Ga", 0.6686, 0.8401, 0.6054], ["Ga", 0.5016, 0.0023, 0.6028], ["Ga", 0.6657, 0.3352, 0.6017], ["Ga", 0.8406, 0.6703, 0.6029], ["Ga", 0.8377, 0.1685, 0.6023], ["N", 0.1656, 0.6635, 0.5897], ["N", 0.3346, 0.998, 0.588], ["N", 0.167, 0.1683, 0.5867], ["N", 0.3359, 0.5013, 0.5885], ["N", 0.4997, 0.8334, 0.5902], ["N", 0.5025, 0.3376, 0.5869], ["N", 0.6721, 0.6732, 0.5904], ["N", 0.8333, 0.001, 0.5882], ["N", 0.6702, 0.1692, 0.5892], ["N", 0.8361, 0.5005, 0.5893], ["N", 0.003, 0.8331, 0.5879], ["N", 0.0045, 0.3364, 0.5896], ["Ga", 0.1665, 0.6655, 0.5476], ["Ga", 0.3333, 0.9985, 0.5463], ["Ga", 0.1664, 0.1675, 0.5455], ["Ga", 0.3336, 0.5005, 0.5468], ["Ga", 0.4999, 0.8328, 0.5477], ["Ga", 0.501, 0.3347, 0.5457], ["Ga", 0.668, 0.6685, 0.5475], ["Ga", 0.8323, 0.9997, 0.5466], ["Ga", 0.667, 0.1669, 0.5469], ["Ga", 0.8344, 0.5002, 0.5472], ["Ga", 0.0005, 0.8326, 0.5463], ["Ga", 0.0008, 0.3344, 0.5472], ["N", 0.0, 0.5, 0.5328], ["N", 0.1667, 0.8333, 0.5328], ["N", 0.0, 0.0, 0.5328], ["N", 0.1667, 0.3333, 0.5328], ["N", 0.3333, 0.6667, 0.5328], ["N", 0.3333, 0.1667, 0.5328], ["N", 0.5, 0.5, 0.5328], ["N", 0.6667, 0.8333, 0.5328], ["N", 0.5, 0.0, 0.5328], ["N", 0.6667, 0.3333, 0.5328], ["N", 0.8333, 0.6667, 0.5328], ["N", 0.8333, 0.1667, 0.5328], ["Ga", 0.0, 0.5, 0.4908], ["Ga", 0.1667, 0.8333, 0.4908], ["Ga", 0.0, 0.0, 0.4908], ["Ga", 0.1667, 0.3333, 0.4908], ["Ga", 0.3333, 0.6667, 0.4908], ["Ga", 0.3333, 0.1667, 0.4908], ["Ga", 0.5, 0.5, 0.4908], ["Ga", 0.6667, 0.8333, 0.4908], ["Ga", 0.5, 0.0, 0.4908], ["Ga", 0.6667, 0.3333, 0.4908], ["Ga", 0.8333, 0.6667, 0.4908], ["Ga", 0.8333, 0.1667, 0.4908], ["N", 0.1667, 0.6667, 0.4771], ["N", 0.3333, 1.0, 0.4771], ["N", 0.1667, 0.1667, 0.4771], ["N", 0.3333, 0.5, 0.4771], ["N", 0.5, 0.8333, 0.4771], ["N", 0.5, 0.3333, 0.4771], ["N", 0.6667, 0.6667, 0.4771], ["N", 0.8333, 1.0, 0.4771], ["N", 0.6667, 0.1667, 0.4771], ["N", 0.8333, 0.5, 0.4771], ["N", 0.0, 0.8333, 0.4771], ["N", 1.0, 0.3333, 0.4771], ["Ga", 0.1667, 0.6667, 0.4351], ["Ga", 0.3333, 1.0, 0.4351], ["Ga", 0.1667, 0.1667, 0.4351], ["Ga", 0.3333, 0.5, 0.4351], ["Ga", 0.5, 0.8333, 0.4351], ["Ga", 0.5, 0.3333, 0.4351], ["Ga", 0.6667, 0.6667, 0.4351], ["Ga", 0.8333, 1.0, 0.4351], ["Ga", 0.6667, 0.1667, 0.4351], ["Ga", 0.8333, 0.5, 0.4351], ["Ga", 0.0, 0.8333, 0.4351], ["Ga", 1.0, 0.3333, 0.4351], ["N", 0.0, 0.5, 0.4213], ["N", 0.1667, 0.8333, 0.4213], ["N", 0.0, 0.0, 0.4213], ["N", 0.1667, 0.3333, 0.4213], ["N", 0.3333, 0.6667, 0.4213], ["N", 0.3333, 0.1667, 0.4213], ["N", 0.5, 0.5, 0.4213], ["N", 0.6667, 0.8333, 0.4213], ["N", 0.5, 0.0, 0.4213], ["N", 0.6667, 0.3333, 0.4213], ["N", 0.8333, 0.6667, 0.4213], ["N", 0.8333, 0.1667, 0.4213], ["Ga", 0.0, 0.5, 0.3793], ["Ga", 0.1667, 0.8333, 0.3793], ["Ga", 0.0, 0.0, 0.3793], ["Ga", 0.1667, 0.3333, 0.3793], ["Ga", 0.3333, 0.6667, 0.3793], ["Ga", 0.3333, 0.1667, 0.3793], ["Ga", 0.5, 0.5, 0.3793], ["Ga", 0.6667, 0.8333, 0.3793], ["Ga", 0.5, 0.0, 0.3793], ["Ga", 0.6667, 0.3333, 0.3793], ["Ga", 0.8333, 0.6667, 0.3793], ["Ga", 0.8333, 0.1667, 0.3793], ["N", 0.1667, 0.6667, 0.3656], ["N", 0.3333, 1.0, 0.3656], ["N", 0.1667, 0.1667, 0.3656], ["N", 0.3333, 0.5, 0.3656], ["N", 0.5, 0.8333, 0.3656], ["N", 0.5, 0.3333, 0.3656], ["N", 0.6667, 0.6667, 0.3656], ["N", 0.8333, 1.0, 0.3656], ["N", 0.6667, 0.1667, 0.3656], ["N", 0.8333, 0.5, 0.3656], ["N", 0.0, 0.8333, 0.3656], ["N", 1.0, 0.3333, 0.3656], ["H", 0.3333, 1.0, 0.3437], ["H", 0.1667, 0.1667, 0.3437], ["H", 0.3333, 0.5, 0.3437], ["H", 0.5, 0.8333, 0.3437], ["H", 0.6667, 0.6667, 0.3437], ["H", 0.6667, 0.1667, 0.3437], ["H", 0.8333, 0.5, 0.3437], ["H", 0.0, 0.8333, 0.3437], ["H", 1.0, 0.3333, 0.3437], ["Ga", 0.9957, 0.4953, 0.9983], ["Ga", 0.1688, 0.8282, 0.9996], ["Ga", 0.9989, 0.9922, 0.0018], ["Ga", 0.168, 0.3304, 0.0012], ["Ga", 0.3318, 0.662, 0.999], ["Ga", 0.3335, 0.1611, 0.9977], ["Ga", 0.4959, 0.4938, 0.9976], ["Ga", 0.6637, 0.8297, 0.0027], ["Ga", 0.4977, 0.9936, 0.0022], ["Ga", 0.6598, 0.3254, 0.9997], ["Ga", 0.8324, 0.6609, 0.9985], ["Ga", 0.8336, 0.1621, 0.0009], ["N", 0.1626, 0.6581, 0.013], ["N", 0.332, 0.9972, 0.014], ["N", 0.1665, 0.1612, 0.0131], ["N", 0.3333, 0.4965, 0.0138], ["N", 0.4967, 0.8277, 0.0153], ["N", 0.4967, 0.3283, 0.0133], ["N", 0.6656, 0.6606, 0.0123], ["N", 0.8338, 0.9969, 0.0148], ["N", 0.6675, 0.1634, 0.0136], ["N", 0.8289, 0.4936, 0.0126], ["N", 0.9978, 0.8248, 0.0139], ["N", 0.9995, 0.3312, 0.0133], ["Ga", 0.1663, 0.6654, 0.0551], ["Ga", 0.3327, 0.0001, 0.0556], ["Ga", 0.1676, 0.1662, 0.0554], ["Ga", 0.3342, 0.5003, 0.0554], ["Ga", 0.4989, 0.8322, 0.0564], ["Ga", 0.4992, 0.3327, 0.0551], ["Ga", 0.6665, 0.6647, 0.0551], ["Ga", 0.8337, 1.0, 0.0563], ["Ga", 0.667, 0.1667, 0.0558], ["Ga", 0.8331, 0.4993, 0.0551], ["Ga", 0.9997, 0.8315, 0.0556], ["Ga", 0.0003, 0.3339, 0.0555], ["N", 0.0, 0.5, 0.0695], ["N", 0.1667, 0.8333, 0.0695], ["N", 0.0, 0.0, 0.0695], ["N", 0.1667, 0.3333, 0.0695], ["N", 0.3333, 0.6667, 0.0695], ["N", 0.3333, 0.1667, 0.0695], ["N", 0.5, 0.5, 0.0695], ["N", 0.6667, 0.8333, 0.0695], ["N", 0.5, 0.0, 0.0695], ["N", 0.6667, 0.3333, 0.0695], ["N", 0.8333, 0.6667, 0.0695], ["N", 0.8333, 0.1667, 0.0695], ["Ga", 0.0, 0.5, 0.1115], ["Ga", 0.1667, 0.8333, 0.1115], ["Ga", 0.0, 0.0, 0.1115], ["Ga", 0.1667, 0.3333, 0.1115], ["Ga", 0.3333, 0.6667, 0.1115], ["Ga", 0.3333, 0.1667, 0.1115], ["Ga", 0.5, 0.5, 0.1115], ["Ga", 0.6667, 0.8333, 0.1115], ["Ga", 0.5, 0.0, 0.1115], ["Ga", 0.6667, 0.3333, 0.1115], ["Ga", 0.8333, 0.6667, 0.1115], ["Ga", 0.8333, 0.1667, 0.1115], ["N", 0.1667, 0.6667, 0.1253], ["N", 0.3333, 1.0, 0.1253], ["N", 0.1667, 0.1667, 0.1253], ["N", 0.3333, 0.5, 0.1253], ["N", 0.5, 0.8333, 0.1253], ["N", 0.5, 0.3333, 0.1253], ["N", 0.6667, 0.6667, 0.1253], ["N", 0.8333, 1.0, 0.1253], ["N", 0.6667, 0.1667, 0.1253], ["N", 0.8333, 0.5, 0.1253], ["N", 0.0, 0.8333, 0.1253], ["N", 1.0, 0.3333, 0.1253], ["Ga", 0.1667, 0.6667, 0.1673], ["Ga", 0.3333, 1.0, 0.1673], ["Ga", 0.1667, 0.1667, 0.1673], ["Ga", 0.3333, 0.5, 0.1673], ["Ga", 0.5, 0.8333, 0.1673], ["Ga", 0.5, 0.3333, 0.1673], ["Ga", 0.6667, 0.6667, 0.1673], ["Ga", 0.8333, 1.0, 0.1673], ["Ga", 0.6667, 0.1667, 0.1673], ["Ga", 0.8333, 0.5, 0.1673], ["Ga", 0.0, 0.8333, 0.1673], ["Ga", 1.0, 0.3333, 0.1673], ["N", 0.0, 0.5, 0.181], ["N", 0.1667, 0.8333, 0.181], ["N", 0.0, 0.0, 0.181], ["N", 0.1667, 0.3333, 0.181], ["N", 0.3333, 0.6667, 0.181], ["N", 0.3333, 0.1667, 0.181], ["N", 0.5, 0.5, 0.181], ["N", 0.6667, 0.8333, 0.181], ["N", 0.5, 0.0, 0.181], ["N", 0.6667, 0.3333, 0.181], ["N", 0.8333, 0.6667, 0.181], ["N", 0.8333, 0.1667, 0.181], ["Ga", 0.0, 0.5, 0.223], ["Ga", 0.1667, 0.8333, 0.223], ["Ga", 0.0, 0.0, 0.223], ["Ga", 0.1667, 0.3333, 0.223], ["Ga", 0.3333, 0.6667, 0.223], ["Ga", 0.3333, 0.1667, 0.223], ["Ga", 0.5, 0.5, 0.223], ["Ga", 0.6667, 0.8333, 0.223], ["Ga", 0.5, 0.0, 0.223], ["Ga", 0.6667, 0.3333, 0.223], ["Ga", 0.8333, 0.6667, 0.223], ["Ga", 0.8333, 0.1667, 0.223], ["N", 0.1667, 0.6667, 0.2368], ["N", 0.3333, 1.0, 0.2368], ["N", 0.1667, 0.1667, 0.2368], ["N", 0.3333, 0.5, 0.2368], ["N", 0.5, 0.8333, 0.2368], ["N", 0.5, 0.3333, 0.2368], ["N", 0.6667, 0.6667, 0.2368], ["N", 0.8333, 1.0, 0.2368], ["N", 0.6667, 0.1667, 0.2368], ["N", 0.8333, 0.5, 0.2368], ["N", 0.0, 0.8333, 0.2368], ["N", 1.0, 0.3333, 0.2368], ["H", 0.3333, 1.0, 0.2587], ["H", 0.1667, 0.1667, 0.2587], ["H", 0.3333, 0.5, 0.2587], ["H", 0.5, 0.8333, 0.2587], ["H", 0.6667, 0.6667, 0.2587], ["H", 0.6667, 0.1667, 0.2587], ["H", 0.8333, 0.5, 0.2587], ["H", 0.0, 0.8333, 0.2587], ["H", 1.0, 0.3333, 0.2587], ["Ga", 0.1669, 0.325, 0.8877], ["Ga", 0.7835, 0.0728, 0.8354], ["O", 0.3995, 0.2539, 0.7414], ["O", 0.5411, 0.3502, 0.6912], ["O", 0.7014, 0.6103, 0.8489], ["O", 0.9379, 0.8197, 0.8026], ["O", 0.2775, 0.7284, 0.7535], ["O", 0.397, 0.3998, 0.8215], ["O", 0.1616, 0.8248, 0.9611], ["O", 0.072, 0.9072, 0.8554], ["Ga", 0.166, 0.9647, 0.8199], ["Ga", 0.5055, 0.5244, 0.9228], ["O", 0.0498, 0.8644, 0.9076], ["O", 0.6392, 0.4807, 0.9077], ["O", 0.8033, 0.9055, 0.8582], ["O", 0.9421, 0.5366, 0.8125], ["O", 0.8215, 0.9813, 0.8078], ["O", 0.3485, 0.6708, 0.9606], ["O", 0.6359, 0.3421, 0.6406], ["Zr", 0.2275, 0.8991, 0.8812], ["O", 0.1981, 0.3285, 0.6424], ["Ga", 0.6528, 0.0616, 0.7701], ["O", 0.9672, 0.9525, 0.9622], ["O", 0.0729, 0.3246, 0.7971], ["O", 0.6315, 0.6942, 0.8043], ["O", 0.6566, 0.6248, 0.699], ["Zr", 0.7622, 0.3456, 0.7242], ["O", 0.266, 0.1223, 0.6868], ["O", 0.3324, 0.384, 0.9089], ["Zr", 0.6195, 0.85, 0.8847], ["Ga", 0.0063, 0.3232, 0.945], ["O", 0.976, 0.4804, 0.6468], ["O", 0.1506, 0.8049, 0.6416], ["O", 0.6238, 0.302, 0.8506], ["O", 0.4993, 0.9851, 0.963], ["O", 0.159, 0.3213, 0.961], ["Ga", 0.3414, 0.4983, 0.6577], ["O", 0.3256, 0.6756, 0.8121], ["O", 0.3215, 0.6385, 0.6434], ["O", 0.1028, 0.1757, 0.8598], ["Zr", 0.5312, 0.1158, 0.9308], ["O", 0.0024, 0.8149, 0.7004], ["O", 0.0243, 0.11, 0.686], ["O", 0.8646, 0.1754, 0.6422], ["O", 0.1645, 0.6714, 0.7021], ["Zr", 0.193, 0.2919, 0.8231], ["O", 0.8519, 0.6474, 0.9569], ["O", 0.7691, 0.0099, 0.695], ["Ga", 0.1555, 0.7699, 0.7343], ["O", 0.8716, 0.3753, 0.7592], ["O", 0.4899, 0.6809, 0.8583], ["O", 0.604, 0.1599, 0.7437], ["Ga", 0.8759, 0.3097, 0.6676], ["O", 0.3766, 0.0539, 0.9035], ["O", 0.1083, 0.148, 0.9141], ["Zr", 0.9949, 0.9956, 0.8852], ["O", 0.4774, 0.4624, 0.9594], ["Zr", 0.5884, 0.9772, 0.678], ["Ga", 0.3548, 0.8203, 0.7893], ["Ga", 0.5249, 0.5704, 0.8329], ["O", 0.6455, 0.3089, 0.9591], ["O", 0.8337, 0.0925, 0.7558], ["Ga", 0.4161, 0.0999, 0.733], ["O", 0.4809, 0.7987, 0.6995], ["O", 0.5078, 0.5151, 0.6421], ["O", 0.8505, 0.6569, 0.6431], ["Ga", 0.4981, 0.8131, 0.9446], ["O", 0.5076, 0.0275, 0.6424], ["O", 0.4461, 0.0311, 0.6976], ["Zr", 0.4682, 0.1723, 0.6663], ["Zr", 0.822, 0.6785, 0.7255], ["O", 0.6914, 0.2148, 0.6834], ["O", 0.259, 0.7455, 0.8734], ["O", 0.4665, 0.5968, 0.7469], ["O", 0.3346, 0.1591, 0.9579], ["O", 0.0104, 0.0092, 0.6384], ["Ga", 0.3015, 0.6391, 0.8498], ["Ga", 0.8312, 0.9856, 0.947], ["O", 0.2094, 0.4455, 0.8556], ["Zr", 0.4886, 0.4383, 0.7249], ["Ga", 0.1703, 0.1564, 0.6574], ["Ga", 0.0005, 0.6943, 0.7925], ["O", 0.1347, 0.0973, 0.8022], ["O", 0.4631, 0.0177, 0.7944], ["Ga", 0.7049, 0.4702, 0.8696], ["O", 0.3294, 0.0247, 0.8443], ["O", 0.0202, 0.3395, 0.9056], ["Ga", 0.8656, 0.3195, 0.8841], ["O", 0.9565, 0.4518, 0.958], ["O", 0.8652, 0.4886, 0.889], ["Zr", 0.9124, 0.3564, 0.7992], ["O", 0.688, 0.8896, 0.6444], ["O", 0.7245, 0.2479, 0.9124], ["O", 0.547, 0.8698, 0.7695], ["O", 0.3282, 0.1676, 0.6367], ["Ga", 0.0149, 0.8246, 0.9461], ["O", 0.8854, 0.2533, 0.8495], ["O", 0.1833, 0.8316, 0.799], ["O", 0.9831, 0.688, 0.7527], ["Zr", 0.7865, 0.4587, 0.9333], ["Ga", 0.8681, 0.0168, 0.6597], ["Zr", 0.9429, 0.9949, 0.775], ["Ga", 0.6046, 0.7429, 0.7683], ["Zr", 0.6737, 0.5192, 0.6644], ["O", 0.044, 0.0786, 0.738], ["Ga", 0.2608, 0.253, 0.9396], ["O", 0.7237, 0.1671, 0.805], ["O", 0.815, 0.9536, 0.9087], ["O", 0.3423, 0.4815, 0.6976], ["Zr", 0.0322, 0.6742, 0.6698], ["Zr", 0.5324, 0.1125, 0.8333], ["O", 0.6666, 0.8558, 0.9635], ["Ga", 0.9219, 0.1392, 0.7181], ["O", 0.7877, 0.8068, 0.7531], ["O", 0.9335, 0.3114, 0.706], ["O", 0.5448, 0.7022, 0.9158], ["O", 0.6092, 0.9984, 0.8538], ["Ga", 0.7942, 0.7916, 0.8269], ["O", 0.8408, 0.5267, 0.6948], ["O", 0.2283, 0.9603, 0.7366], ["O", 0.6862, 0.4813, 0.7415], ["Ga", 0.1199, 0.0119, 0.7108], ["O", 0.8598, 0.156, 0.9604], ["O", 0.548, 0.9397, 0.9132], ["Zr", 0.3409, 0.6476, 0.7194]]}, "structure_after_r2scan": {"lattice_angstrom": [[9.567, 5.524, 0.0], [-9.567, 5.524, 0.0], [0.0, 0.0, 46.581]], "sites_fractional": [["Ga", 0.9999, 0.5003, 0.6052], ["Ga", 0.1685, 0.8349, 0.6028], ["Ga", 0.0017, 0.0018, 0.5993], ["Ga", 0.1713, 0.3355, 0.6021], ["Ga", 0.3323, 0.667, 0.6045], ["Ga", 0.3344, 0.1696, 0.5981], ["Ga", 0.5022, 0.5041, 0.6015], ["Ga", 0.6683, 0.8423, 0.6055], ["Ga", 0.5014, 0.0044, 0.6032], ["Ga", 0.6653, 0.3372, 0.6018], ["Ga", 0.8399, 0.6717, 0.6029], ["Ga", 0.8374, 0.1704, 0.6024], ["N", 0.1653, 0.6651, 0.5897], ["N", 0.3345, 0.9997, 0.5881], ["N", 0.1668, 0.17, 0.5867], ["N", 0.3357, 0.503, 0.5885], ["N", 0.4997, 0.8357, 0.5903], ["N", 0.502, 0.339, 0.5869], ["N", 0.6717, 0.6748, 0.5904], ["N", 0.8332, 0.003, 0.5883], ["N", 0.67, 0.1711, 0.5893], ["N", 0.8361, 0.5022, 0.5893], ["N", 0.0029, 0.835, 0.588], ["N", 0.0044, 0.3381, 0.5897], ["Ga", 0.1663, 0.6657, 0.5476], ["Ga", 0.3334, 0.9987, 0.5464], ["Ga", 0.1664, 0.1676, 0.5456], ["Ga", 0.3336, 0.5007, 0.5468], ["Ga", 0.4999, 0.8333, 0.5478], ["Ga", 0.5009, 0.3349, 0.5458], ["Ga", 0.668, 0.6688, 0.5476], ["Ga", 0.8323, 1.0, 0.5467], ["Ga", 0.667, 0.1671, 0.547], ["Ga", 0.8344, 0.5005, 0.5472], ["Ga", 0.0005, 0.8329, 0.5464], ["Ga", 0.0008, 0.3347, 0.5472], ["N", 0.0, 0.5, 0.5328], ["N", 0.1667, 0.8333, 0.5328], ["N", 0.0, 0.0, 0.5328], ["N", 0.1667, 0.3333, 0.5328], ["N", 0.3333, 0.6667, 0.5328], ["N", 0.3333, 0.1667, 0.5328], ["N", 0.5, 0.5, 0.5328], ["N", 0.6667, 0.8333, 0.5328], ["N", 0.5, 0.0, 0.5328], ["N", 0.6667, 0.3333, 0.5328], ["N", 0.8333, 0.6667, 0.5328], ["N", 0.8333, 0.1667, 0.5328], ["Ga", 0.0, 0.5, 0.4908], ["Ga", 0.1667, 0.8333, 0.4908], ["Ga", 0.0, 0.0, 0.4908], ["Ga", 0.1667, 0.3333, 0.4908], ["Ga", 0.3333, 0.6667, 0.4908], ["Ga", 0.3333, 0.1667, 0.4908], ["Ga", 0.5, 0.5, 0.4908], ["Ga", 0.6667, 0.8333, 0.4908], ["Ga", 0.5, 0.0, 0.4908], ["Ga", 0.6667, 0.3333, 0.4908], ["Ga", 0.8333, 0.6667, 0.4908], ["Ga", 0.8333, 0.1667, 0.4908], ["N", 0.1667, 0.6667, 0.4771], ["N", 0.3333, 1.0, 0.4771], ["N", 0.1667, 0.1667, 0.4771], ["N", 0.3333, 0.5, 0.4771], ["N", 0.5, 0.8333, 0.4771], ["N", 0.5, 0.3333, 0.4771], ["N", 0.6667, 0.6667, 0.4771], ["N", 0.8333, 1.0, 0.4771], ["N", 0.6667, 0.1667, 0.4771], ["N", 0.8333, 0.5, 0.4771], ["N", 0.0, 0.8333, 0.4771], ["N", 1.0, 0.3333, 0.4771], ["Ga", 0.1667, 0.6667, 0.4351], ["Ga", 0.3333, 1.0, 0.4351], ["Ga", 0.1667, 0.1667, 0.4351], ["Ga", 0.3333, 0.5, 0.4351], ["Ga", 0.5, 0.8333, 0.4351], ["Ga", 0.5, 0.3333, 0.4351], ["Ga", 0.6667, 0.6667, 0.4351], ["Ga", 0.8333, 1.0, 0.4351], ["Ga", 0.6667, 0.1667, 0.4351], ["Ga", 0.8333, 0.5, 0.4351], ["Ga", 0.0, 0.8333, 0.4351], ["Ga", 1.0, 0.3333, 0.4351], ["N", 0.0, 0.5, 0.4213], ["N", 0.1667, 0.8333, 0.4213], ["N", 0.0, 0.0, 0.4213], ["N", 0.1667, 0.3333, 0.4213], ["N", 0.3333, 0.6667, 0.4213], ["N", 0.3333, 0.1667, 0.4213], ["N", 0.5, 0.5, 0.4213], ["N", 0.6667, 0.8333, 0.4213], ["N", 0.5, 0.0, 0.4213], ["N", 0.6667, 0.3333, 0.4213], ["N", 0.8333, 0.6667, 0.4213], ["N", 0.8333, 0.1667, 0.4213], ["Ga", 0.0, 0.5, 0.3793], ["Ga", 0.1667, 0.8333, 0.3793], ["Ga", 0.0, 0.0, 0.3793], ["Ga", 0.1667, 0.3333, 0.3793], ["Ga", 0.3333, 0.6667, 0.3793], ["Ga", 0.3333, 0.1667, 0.3793], ["Ga", 0.5, 0.5, 0.3793], ["Ga", 0.6667, 0.8333, 0.3793], ["Ga", 0.5, 0.0, 0.3793], ["Ga", 0.6667, 0.3333, 0.3793], ["Ga", 0.8333, 0.6667, 0.3793], ["Ga", 0.8333, 0.1667, 0.3793], ["N", 0.1667, 0.6667, 0.3656], ["N", 0.3333, 1.0, 0.3656], ["N", 0.1667, 0.1667, 0.3656], ["N", 0.3333, 0.5, 0.3656], ["N", 0.5, 0.8333, 0.3656], ["N", 0.5, 0.3333, 0.3656], ["N", 0.6667, 0.6667, 0.3656], ["N", 0.8333, 1.0, 0.3656], ["N", 0.6667, 0.1667, 0.3656], ["N", 0.8333, 0.5, 0.3656], ["N", 0.0, 0.8333, 0.3656], ["N", 1.0, 0.3333, 0.3656], ["H", 0.3333, 1.0, 0.3437], ["H", 0.1667, 0.1667, 0.3437], ["H", 0.3333, 0.5, 0.3437], ["H", 0.5, 0.8333, 0.3437], ["H", 0.6667, 0.6667, 0.3437], ["H", 0.6667, 0.1667, 0.3437], ["H", 0.8333, 0.5, 0.3437], ["H", 0.0, 0.8333, 0.3437], ["H", 1.0, 0.3333, 0.3437], ["Ga", 0.9956, 0.4974, 0.9984], ["Ga", 0.1688, 0.8306, 0.9994], ["Ga", 0.9982, 0.9939, 0.0019], ["Ga", 0.1678, 0.3328, 0.0012], ["Ga", 0.3322, 0.6643, 0.9989], ["Ga", 0.3333, 0.1635, 0.9978], ["Ga", 0.496, 0.4959, 0.9977], ["Ga", 0.6634, 0.8318, 0.0026], ["Ga", 0.4977, 0.996, 0.0022], ["Ga", 0.66, 0.3278, 0.9996], ["Ga", 0.8329, 0.6633, 0.9985], ["Ga", 0.8337, 0.1644, 0.0011], ["N", 0.1628, 0.6606, 0.0129], ["N", 0.332, 0.9994, 0.0139], ["N", 0.166, 0.1632, 0.0131], ["N", 0.3335, 0.4988, 0.0138], ["N", 0.4969, 0.8299, 0.0153], ["N", 0.4969, 0.3305, 0.0134], ["N", 0.6659, 0.6629, 0.0122], ["N", 0.8336, 0.9988, 0.0148], ["N", 0.6676, 0.1657, 0.0136], ["N", 0.829, 0.4957, 0.0126], ["N", 0.9979, 0.827, 0.014], ["N", 0.9995, 0.3334, 0.0134], ["Ga", 0.1663, 0.6657, 0.055], ["Ga", 0.3326, 0.0004, 0.0556], ["Ga", 0.1675, 0.1664, 0.0554], ["Ga", 0.3342, 0.5007, 0.0554], ["Ga", 0.4988, 0.8325, 0.0564], ["Ga", 0.4991, 0.3329, 0.0551], ["Ga", 0.6665, 0.6651, 0.055], ["Ga", 0.8336, 0.0002, 0.0564], ["Ga", 0.6669, 0.167, 0.0558], ["Ga", 0.833, 0.4996, 0.0551], ["Ga", 0.9997, 0.8318, 0.0556], ["Ga", 0.0003, 0.3342, 0.0556], ["N", 0.0, 0.5, 0.0695], ["N", 0.1667, 0.8333, 0.0695], ["N", 0.0, 0.0, 0.0695], ["N", 0.1667, 0.3333, 0.0695], ["N", 0.3333, 0.6667, 0.0695], ["N", 0.3333, 0.1667, 0.0695], ["N", 0.5, 0.5, 0.0695], ["N", 0.6667, 0.8333, 0.0695], ["N", 0.5, 0.0, 0.0695], ["N", 0.6667, 0.3333, 0.0695], ["N", 0.8333, 0.6667, 0.0695], ["N", 0.8333, 0.1667, 0.0695], ["Ga", 0.0, 0.5, 0.1115], ["Ga", 0.1667, 0.8333, 0.1115], ["Ga", 0.0, 0.0, 0.1115], ["Ga", 0.1667, 0.3333, 0.1115], ["Ga", 0.3333, 0.6667, 0.1115], ["Ga", 0.3333, 0.1667, 0.1115], ["Ga", 0.5, 0.5, 0.1115], ["Ga", 0.6667, 0.8333, 0.1115], ["Ga", 0.5, 0.0, 0.1115], ["Ga", 0.6667, 0.3333, 0.1115], ["Ga", 0.8333, 0.6667, 0.1115], ["Ga", 0.8333, 0.1667, 0.1115], ["N", 0.1667, 0.6667, 0.1253], ["N", 0.3333, 1.0, 0.1253], ["N", 0.1667, 0.1667, 0.1253], ["N", 0.3333, 0.5, 0.1253], ["N", 0.5, 0.8333, 0.1253], ["N", 0.5, 0.3333, 0.1253], ["N", 0.6667, 0.6667, 0.1253], ["N", 0.8333, 1.0, 0.1253], ["N", 0.6667, 0.1667, 0.1253], ["N", 0.8333, 0.5, 0.1253], ["N", 0.0, 0.8333, 0.1253], ["N", 1.0, 0.3333, 0.1253], ["Ga", 0.1667, 0.6667, 0.1673], ["Ga", 0.3333, 1.0, 0.1673], ["Ga", 0.1667, 0.1667, 0.1673], ["Ga", 0.3333, 0.5, 0.1673], ["Ga", 0.5, 0.8333, 0.1673], ["Ga", 0.5, 0.3333, 0.1673], ["Ga", 0.6667, 0.6667, 0.1673], ["Ga", 0.8333, 1.0, 0.1673], ["Ga", 0.6667, 0.1667, 0.1673], ["Ga", 0.8333, 0.5, 0.1673], ["Ga", 0.0, 0.8333, 0.1673], ["Ga", 1.0, 0.3333, 0.1673], ["N", 0.0, 0.5, 0.181], ["N", 0.1667, 0.8333, 0.181], ["N", 0.0, 0.0, 0.181], ["N", 0.1667, 0.3333, 0.181], ["N", 0.3333, 0.6667, 0.181], ["N", 0.3333, 0.1667, 0.181], ["N", 0.5, 0.5, 0.181], ["N", 0.6667, 0.8333, 0.181], ["N", 0.5, 0.0, 0.181], ["N", 0.6667, 0.3333, 0.181], ["N", 0.8333, 0.6667, 0.181], ["N", 0.8333, 0.1667, 0.181], ["Ga", 0.0, 0.5, 0.223], ["Ga", 0.1667, 0.8333, 0.223], ["Ga", 0.0, 0.0, 0.223], ["Ga", 0.1667, 0.3333, 0.223], ["Ga", 0.3333, 0.6667, 0.223], ["Ga", 0.3333, 0.1667, 0.223], ["Ga", 0.5, 0.5, 0.223], ["Ga", 0.6667, 0.8333, 0.223], ["Ga", 0.5, 0.0, 0.223], ["Ga", 0.6667, 0.3333, 0.223], ["Ga", 0.8333, 0.6667, 0.223], ["Ga", 0.8333, 0.1667, 0.223], ["N", 0.1667, 0.6667, 0.2368], ["N", 0.3333, 1.0, 0.2368], ["N", 0.1667, 0.1667, 0.2368], ["N", 0.3333, 0.5, 0.2368], ["N", 0.5, 0.8333, 0.2368], ["N", 0.5, 0.3333, 0.2368], ["N", 0.6667, 0.6667, 0.2368], ["N", 0.8333, 1.0, 0.2368], ["N", 0.6667, 0.1667, 0.2368], ["N", 0.8333, 0.5, 0.2368], ["N", 0.0, 0.8333, 0.2368], ["N", 1.0, 0.3333, 0.2368], ["H", 0.3333, 1.0, 0.2587], ["H", 0.1667, 0.1667, 0.2587], ["H", 0.3333, 0.5, 0.2587], ["H", 0.5, 0.8333, 0.2587], ["H", 0.6667, 0.6667, 0.2587], ["H", 0.6667, 0.1667, 0.2587], ["H", 0.8333, 0.5, 0.2587], ["H", 0.0, 0.8333, 0.2587], ["H", 1.0, 0.3333, 0.2587], ["Ga", 0.1673, 0.3343, 0.8881], ["Ga", 0.7816, 0.0825, 0.8352], ["O", 0.4001, 0.2611, 0.7415], ["O", 0.5391, 0.357, 0.6911], ["O", 0.6995, 0.6205, 0.8494], ["O", 0.9351, 0.8294, 0.8028], ["O", 0.277, 0.7368, 0.7539], ["O", 0.3936, 0.4095, 0.822], ["O", 0.1612, 0.8315, 0.9609], ["O", 0.0717, 0.9195, 0.8554], ["Ga", 0.1662, 0.9769, 0.82], ["Ga", 0.5061, 0.5333, 0.923], ["O", 0.0461, 0.8707, 0.9074], ["O", 0.6404, 0.4901, 0.9081], ["O", 0.8021, 0.9158, 0.8579], ["O", 0.937, 0.5474, 0.813], ["O", 0.818, 0.9915, 0.8075], ["O", 0.3475, 0.677, 0.9605], ["O", 0.6361, 0.3477, 0.6406], ["Zr", 0.2263, 0.9089, 0.8812], ["O", 0.1994, 0.3335, 0.6423], ["Ga", 0.6532, 0.0708, 0.7702], ["O", 0.9643, 0.955, 0.9623], ["O", 0.0715, 0.3388, 0.7976], ["O", 0.6293, 0.7023, 0.8045], ["O", 0.6566, 0.6319, 0.6988], ["Zr", 0.7621, 0.3526, 0.7243], ["O", 0.265, 0.1298, 0.6872], ["O", 0.3333, 0.3925, 0.9089], ["Zr", 0.6185, 0.8596, 0.8845], ["Ga", 0.0052, 0.3271, 0.9451], ["O", 0.9753, 0.4853, 0.6468], ["O", 0.1502, 0.808, 0.6416], ["O", 0.6253, 0.3135, 0.8506], ["O", 0.4989, 0.9914, 0.963], ["O", 0.1587, 0.327, 0.9611], ["Ga", 0.3417, 0.5035, 0.6579], ["O", 0.3246, 0.687, 0.8126], ["O", 0.3228, 0.6434, 0.6432], ["O", 0.1011, 0.1863, 0.8601], ["Zr", 0.5292, 0.1225, 0.931], ["O", 0.0001, 0.8215, 0.7003], ["O", 0.0226, 0.1161, 0.6862], ["O", 0.8626, 0.1797, 0.6424], ["O", 0.1618, 0.6777, 0.7025], ["Zr", 0.1895, 0.3031, 0.8234], ["O", 0.8523, 0.6517, 0.957], ["O", 0.767, 0.0164, 0.6952], ["Ga", 0.1543, 0.7771, 0.7348], ["O", 0.8718, 0.3862, 0.7593], ["O", 0.4887, 0.6915, 0.8584], ["O", 0.6041, 0.1687, 0.7437], ["Ga", 0.8732, 0.3148, 0.6675], ["O", 0.3755, 0.0627, 0.9036], ["O", 0.1096, 0.1551, 0.9144], ["Zr", 0.9937, 0.005, 0.8852], ["O", 0.4751, 0.4674, 0.9593], ["Zr", 0.586, 0.9822, 0.6784], ["Ga", 0.3539, 0.8304, 0.7896], ["Ga", 0.5227, 0.58, 0.8331], ["O", 0.6456, 0.3144, 0.9592], ["O", 0.8325, 0.1012, 0.7557], ["Ga", 0.4149, 0.1064, 0.7333], ["O", 0.4776, 0.8046, 0.6999], ["O", 0.5072, 0.5188, 0.642], ["O", 0.8495, 0.6615, 0.643], ["Ga", 0.4966, 0.8194, 0.9443], ["O", 0.5064, 0.0324, 0.6426], ["O", 0.4448, 0.0378, 0.6979], ["Zr", 0.4673, 0.1782, 0.6665], ["Zr", 0.8209, 0.6873, 0.7256], ["O", 0.6894, 0.2214, 0.6834], ["O", 0.2597, 0.7569, 0.8737], ["O", 0.4652, 0.6043, 0.747], ["O", 0.3359, 0.1659, 0.9579], ["O", 0.0095, 0.0156, 0.6385], ["Ga", 0.3, 0.6491, 0.8502], ["Ga", 0.8298, 0.9899, 0.947], ["O", 0.2075, 0.4559, 0.8563], ["Zr", 0.488, 0.4456, 0.7251], ["Ga", 0.1693, 0.1616, 0.6576], ["Ga", 0.9983, 0.7051, 0.7928], ["O", 0.1314, 0.1079, 0.8025], ["O", 0.461, 0.0273, 0.7945], ["Ga", 0.7047, 0.4804, 0.87], ["O", 0.3289, 0.036, 0.8443], ["O", 0.0177, 0.3445, 0.9058], ["Ga", 0.8645, 0.3269, 0.884], ["O", 0.9558, 0.4557, 0.9581], ["O", 0.8644, 0.4958, 0.8893], ["Zr", 0.9098, 0.3683, 0.7996], ["O", 0.6872, 0.8941, 0.6443], ["O", 0.7229, 0.2549, 0.9123], ["O", 0.5466, 0.8792, 0.7701], ["O", 0.3267, 0.1699, 0.6368], ["Ga", 0.0136, 0.8293, 0.9457], ["O", 0.8843, 0.2625, 0.8494], ["O", 0.1813, 0.8421, 0.7993], ["O", 0.9817, 0.6972, 0.753], ["Zr", 0.7871, 0.4643, 0.9333], ["Ga", 0.866, 0.0213, 0.6599], ["Zr", 0.9404, 0.0027, 0.7753], ["Ga", 0.6024, 0.751, 0.7683], ["Zr", 0.6732, 0.5246, 0.6644], ["O", 0.0415, 0.0846, 0.7383], ["Ga", 0.2626, 0.2608, 0.9396], ["O", 0.7224, 0.1783, 0.8048], ["O", 0.8145, 0.9639, 0.9087], ["O", 0.3415, 0.4885, 0.6977], ["Zr", 0.0308, 0.6793, 0.6699], ["Zr", 0.5318, 0.1235, 0.8332], ["O", 0.6649, 0.8613, 0.9636], ["Ga", 0.92, 0.1456, 0.7182], ["O", 0.7849, 0.8136, 0.7531], ["O", 0.9305, 0.3169, 0.7059], ["O", 0.5448, 0.7105, 0.9156], ["O", 0.608, 0.0092, 0.8538], ["Ga", 0.7912, 0.7996, 0.8271], ["O", 0.8396, 0.5329, 0.6948], ["O", 0.227, 0.9675, 0.7366], ["O", 0.6852, 0.4894, 0.7412], ["Ga", 0.1179, 0.0187, 0.7109], ["O", 0.8603, 0.1603, 0.9607], ["O", 0.5465, 0.9477, 0.913], ["Zr", 0.3368, 0.6528, 0.7196]]}, "definitions": "The barrier for holes is the channel's valence edge less the insulator's, and that for electrons is the insulator's conduction edge less the channel's. By our own rule, the glass's valence edge passes over one filled level for every 20 anions, which in oxides usually puts it 0.2 to 0.7 eV under the highest, and with nitrogen can put it further. Its conduction edge passes over up to as many empty levels that are spread over fewer than ten atoms.", "run_times": ["r²SCAN and HSE06 on the channel's crystal (4 atoms): 11 s on 16 vCPUs (Intel Xeon).", "melt, quench and vibrations of the glass with PET-MAD, 6 runs (108 atoms): 845 to 2,530 s each on 4 vCPUs (AMD EPYC, Intel Xeon).", "r²SCAN relaxation of the glass in the DFT code, 6 runs (108 atoms): 100 to 278 s each on 16 vCPUs (AMD EPYC, Intel Xeon).", "levels of the glass in the DFT code, once with HSE06 and twice with dielectric-dependent PBE0, 6 runs (108 atoms): 224 to 487 s each on 16 vCPUs (AMD EPYC, Intel Xeon).", "melt and quench of the insulator on the channel with PET-MAD, 10 runs (293 atoms): 743 to 3,236 s each on 16 vCPUs (AMD EPYC, Intel Xeon).", "r²SCAN relaxation of the stack in the DFT code, 10 runs (383 atoms): 371 to 941 s each on 16 vCPUs (AMD EPYC, Intel Xeon)."]}